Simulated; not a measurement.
{"formula": "Mg5Te4S", "space_group": "I-4m2", "property": "infrared spectrum", "method": {"name": "r²SCAN+rVV10, from the harmonic vibrations at Γ and the Born charges, with the response to a field in r²SCAN", "program": "dft", "known_error": "In our tests of r²SCAN on 200 measured infrared and Raman lines of 41 crystals, half of the frequencies were within 1.6% and nine in ten within 7%, soft ones worst, but no intensity was compared with a measurement."}, "notes": ["By symmetry, the optical modes are 4A1, seen in Raman spectra alone; and 5B2 + 9E, seen in both Raman and infrared spectra.", "Only a few kinds of bond are examined in naming a mode's motion, so it may also stretch others.", "The lines are at their harmonic, transverse frequencies. Stability away from Γ wasn't calculated. Intensities are areas, averaged over directions and for a mole of the formula as it's written. A relative one has the largest as 100, and is null where symmetry forbids the line. Brackets give the direction of the field that is absorbed. Only the main shares of the kinetic energy are given.", "The values leave out spin–orbit coupling.", "The remaining notes are on the crystal's structure and ground state.", "The gap in r²SCAN+rVV10 is typically 20 to 30% too narrow, by our tests.", "With spin–orbit coupling a gap in r²SCAN+rVV10 is usually too narrow, so it needn't be nearer the real one than the gap without."], "caution": "Some of these results are doubtful; see the notes after them.", "structure": {"cell": {"a": 4.467, "c": 30.93}, "sites": [["Mg", "2a", 0, 0, 0], ["Mg", "4e", 0, 0, 0.2126], ["Mg", "4e", 0, 0, 0.3932], ["Te", "4f", 0, 0.5, 0.0534], ["Te", "4f", 0, 0.5, 0.6599], ["S", "2c", 0, 0.5, 0.25]], "relaxed_in": "r²SCAN+rVV10", "starting_structure": "a calculated one, made by putting other elements into a structure from the Materials Project or the Crystallography Open Database and relaxing it with the learned potential PET-OMat"}, "values": {"infrared_active_lines": 14, "strongest_line_cm-1": 253, "its_intensity_km_per_mol": 932, "total_intensity_km_per_mol": 3005, "highest_polar_longitudinal_frequency_cm-1": 336, "lines": [{"frequency_cm-1": 41, "symmetry": "E (⊥ c)", "relative_intensity": 0, "raman_active": true, "kinetic_energy": "Te 77%, Mg 18%"}, {"frequency_cm-1": 42, "symmetry": "E (⊥ c)", "relative_intensity": 0, "raman_active": true, "kinetic_energy": "Te 84%, Mg 16%"}, {"frequency_cm-1": 53, "symmetry": "E (⊥ c)", "relative_intensity": 0, "raman_active": true, "kinetic_energy": "Te 83%, Mg 17%"}, {"frequency_cm-1": 69, "symmetry": "A1", "relative_intensity": null, "raman_active": true, "kinetic_energy": "Te 87%"}, {"frequency_cm-1": 83, "symmetry": "B2 (∥ c)", "relative_intensity": 0, "raman_active": true, "kinetic_energy": "Te 77%"}, {"frequency_cm-1": 100, "symmetry": "E (⊥ c)", "relative_intensity": 0, "raman_active": true, "kinetic_energy": "Mg 45%, S 39%, Te 17%"}, {"frequency_cm-1": 120, "symmetry": "A1", "relative_intensity": null, "raman_active": true, "kinetic_energy": "Te 97%"}, {"frequency_cm-1": 165, "symmetry": "B2 (∥ c)", "relative_intensity": 0, "raman_active": true, "kinetic_energy": "S 52%, Te 27%, Mg 20%"}, {"frequency_cm-1": 235, "symmetry": "E (⊥ c)", "relative_intensity": 0, "raman_active": true, "kinetic_energy": "Mg 83%, Te 17%"}, {"frequency_cm-1": 239, "symmetry": "E (⊥ c)", "relative_intensity": 15, "raman_active": true, "kinetic_energy": "Mg 84%, Te 16%"}, {"frequency_cm-1": 244, "symmetry": "E (⊥ c)", "relative_intensity": 82, "raman_active": true, "kinetic_energy": "Mg 84%, Te 16%"}, {"frequency_cm-1": 253, "symmetry": "B2 (∥ c)", "relative_intensity": 100, "raman_active": true, "kinetic_energy": "Mg 79%"}, {"frequency_cm-1": 255, "symmetry": "E (⊥ c)", "relative_intensity": 32, "raman_active": true, "kinetic_energy": "Mg 87%"}, {"frequency_cm-1": 275, "symmetry": "A1", "relative_intensity": null, "raman_active": true, "kinetic_energy": "Mg 94%"}, {"frequency_cm-1": 299, "symmetry": "B2 (∥ c)", "relative_intensity": 0, "raman_active": true, "kinetic_energy": "Mg 97%"}, {"frequency_cm-1": 300, "symmetry": "A1", "relative_intensity": null, "raman_active": true, "kinetic_energy": "Mg 90%"}, {"frequency_cm-1": 301, "symmetry": "E (⊥ c)", "relative_intensity": 86, "raman_active": true, "kinetic_energy": "S 51%, Mg 49%", "motion": "stretches Mg–S"}, {"frequency_cm-1": 318, "symmetry": "B2 (∥ c)", "relative_intensity": 5, "raman_active": true, "kinetic_energy": "Mg 71%, S 26%"}]}, "ground_state": {"method": "r²SCAN+rVV10", "program": "dft", "energy_above_hull_meV_per_atom": 38, "magnetic_order": "none"}, "notes_on_the_results": {"notes": ["The second strongest line, at 301 cm⁻¹, is 86% as strong as the strongest, so a small error could make them change places.", "The Born charges, as means over directions and each element's atoms, are 1.93 for Mg, −1.85 for Te and −2.22 for S."]}, "run_times": {"this_property": ["r²SCAN+rVV10 finite-difference Γ-point phonons with their ground state (10 atoms, 49 k-points): 68 s on 16 vCPUs (AMD EPYC).", "r²SCAN DFPT permittivity and Born charges with their ground state (10 atoms, 49 k-points, further k-points of its own for the field's response): 19 s on 16 vCPUs (AMD EPYC).", "Together these used 23 vCPU-minutes."]}}